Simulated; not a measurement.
{"series": "Core levels after a step on bare Mo(110): TaL₅ dissociates at its bond to L", "what_changes": "the ligand L", "about": "These values are gathered from the members' own records, and the series may have further members that aren't given here. A pair of members is compared in the methods that have both. The methods disagree on it if two put it in opposite orders, each by more than any stated margin, and it's otherwise too close to tell if one is within that margin. Signs are counted likewise. A percentage is null where the mean size is within the margin. Agreement between methods doesn't show that they're right.", "quantities": [{"quantity": "Ta 4f7/2 binding energy from the Fermi level, in eV", "methods_and_checks": ["Plane-wave PAW DFT in VASP 6.6.1, as the difference of total energies with and without a core hole, corrected on a surface for the hole's periodic images. Each functional takes the same structure, which r²SCAN+rVV10 in our DFT code relaxed, mostly from a learned potential's proposal. Each element's binding energies are tied to one measured line, so the functionals' agreement on their size shows little, and it's their changes between members that test them. The runs have a frozen core, and on our test molecules r²SCAN's 2p shifts of Al, Si, P and S were on average 6 to 7% larger than all-electron PySCF's, by up to 0.6 eV, and some metals' were off by as large a share or more. A small shift whose initial- and final-state parts nearly cancel can be off by a larger one. A member with unlike atoms of an element gives the sort that its note names. Unless the quantity names an element, that atom can be of another element from one member to the next, as the one that binds comes first. Outside metals each face has its own zero, its vacuum level, so a change of binding energy between faces includes that of their potentials, and spectra wouldn't show it as it stands. Members can differ in their site and coverage, and their own records have the known errors."], "members": [{"member": "Cl", "note": "4f7/2 of Ta in Cl4Ta, bonded to 4 Cl, and to 4 Mo of the surface; its own record has a doubt; its sort is unchecked against measurements", "r²SCAN": 23.26, "RPBE": 23.14, "PBEsol": 23.12}, {"member": "NMe₂", "note": "4f7/2 of Ta in C8H24N4Ta, bonded to 4 N, and to Mo of the surface; its sort is unchecked against measurements", "r²SCAN": 23.9, "RPBE": 23.72, "PBEsol": 23.64}], "agreement": {"margin": 0.1, "all methods": {"on_each_member's_sign": {"agree": 2, "disagree": 0}, "on_each_pair's_order": {"agree": 1, "disagree": 0}}, "RPBE against r²SCAN": {"on_each_member's_sign": {"agree": 2, "disagree": 0}, "on_each_pair's_order": {"agree": 1, "disagree": 0}, "mean_difference": -0.15, "mean_absolute_difference_as_percent_of_the_mean_size": 0.6, "mean_absolute_difference_in_changes_between_members_as_percent_of_their_mean_size": 9.4}, "PBEsol against r²SCAN": {"on_each_member's_sign": {"agree": 2, "disagree": 0}, "on_each_pair's_order": {"agree": 1, "disagree": 0}, "mean_difference": -0.2, "mean_absolute_difference_as_percent_of_the_mean_size": 0.8, "mean_absolute_difference_in_changes_between_members_as_percent_of_their_mean_size": 18.7}}}, {"quantity": "shift from the substrate's own line, of a surface atom that the species has changed, in eV", "methods_and_checks": ["Plane-wave PAW DFT in VASP 6.6.1, as the difference of total energies with and without a core hole, corrected on a surface for the hole's periodic images. Each functional takes the same structure, which r²SCAN+rVV10 in our DFT code relaxed, mostly from a learned potential's proposal. Each element's binding energies are tied to one measured line, so the functionals' agreement on their size shows little, and it's their changes between members that test them. The runs have a frozen core, and on our test molecules r²SCAN's 2p shifts of Al, Si, P and S were on average 6 to 7% larger than all-electron PySCF's, by up to 0.6 eV, and some metals' were off by as large a share or more. A small shift whose initial- and final-state parts nearly cancel can be off by a larger one. A member with unlike atoms of an element gives the sort that its note names. Unless the quantity names an element, that atom can be of another element from one member to the next, as the one that binds comes first. Outside metals each face has its own zero, its vacuum level, so a change of binding energy between faces includes that of their potentials, and spectra wouldn't show it as it stands. Members can differ in their site and coverage, and their own records have the known errors."], "members": [{"member": "Cl", "note": "3d5/2 of surface Mo bonded to 10 Mo, and to Cl of the species; its own record has a doubt; its sort is unchecked against measurements", "r²SCAN": -0.18, "RPBE": -0.19, "PBEsol": -0.18}, {"member": "NMe₂", "note": "3d5/2 of surface Mo bonded to 10 Mo, and to N of the species; its sort is unchecked against measurements", "r²SCAN": -0.08, "RPBE": -0.09, "PBEsol": -0.09}], "agreement": {"margin": 0.1, "all methods": {"on_each_member's_sign": {"agree": 1, "disagree": 0, "too_close_to_tell": 1}, "on_each_pair's_order": {"agree": 0, "disagree": 0, "too_close_to_tell": 1}}, "RPBE against r²SCAN": {"on_each_member's_sign": {"agree": 1, "disagree": 0, "too_close_to_tell": 1}, "on_each_pair's_order": {"agree": 0, "disagree": 0, "too_close_to_tell": 1}, "mean_difference": -0.01, "mean_absolute_difference_as_percent_of_the_mean_size": 7.7, "mean_absolute_difference_in_changes_between_members_as_percent_of_their_mean_size": null}, "PBEsol against r²SCAN": {"on_each_member's_sign": {"agree": 1, "disagree": 0, "too_close_to_tell": 1}, "on_each_pair's_order": {"agree": 0, "disagree": 0, "too_close_to_tell": 1}, "mean_difference": -0.005, "mean_absolute_difference_as_percent_of_the_mean_size": 3.8, "mean_absolute_difference_in_changes_between_members_as_percent_of_their_mean_size": null}}}]}